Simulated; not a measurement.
{"formula": "KCuS", "space_group": "Pnma", "property": "point defect", "of": {"defect": "Cl on S's site"}, "method": {"name": "HSE06 supercell at one k-point, with the atoms held where r²SCAN+rVV10 left them after a search in PBEsol, and corrected for its size", "program": "VASP 6.6.1, with our DFT code for the band gap and the permittivities, and pydefect 0.10.1 for the correction"}, "notes": ["Charges from +1 to −1 were calculated, in a supercell of 48 atoms whose images lie 12.1 Å apart. There, at one mean-value k-point, away from Γ, VASP relaxed eleven defect structures with PBEsol, and then, with r²SCAN+rVV10, the best at each charge that the defect held. A relaxation stops, often at its first step in the second functional, once it is predicted to gain under 4 meV more in the first or 8 meV in the second, and that gain is counted. One that runs out of steps may have up to 50 meV left. The size correction (after Kumagai and Oba) uses a static permittivity of 5.1 to 6.7 by axis.", "The remaining notes are on the crystal's structure and ground state.", "A real form can lie above another if it is made at high pressure or temperature. DFT can also misrank two forms, as r²SCAN puts rutile above anatase, and hcp Co above bcc.", "r²SCAN+rVV10 puts Cu's and Ag's filled d levels too high, so such a compound's gap is typically 0.6 to 1.1 eV too narrow, and can close."], "caution": "Some of these results are doubtful; see the notes after them.", "structure": {"cell": {"a": 10.629, "b": 5.224, "c": 6.179}, "sites": [["K", "4c", 0.1556, 0.25, 0.4791], ["Cu", "4a", 0, 0, 0], ["S", "4c", 0.4114, 0.25, 0.7278]], "relaxed_in": "r²SCAN+rVV10", "starting_structure": "a calculated one from the Materials Project"}, "values": {"host_band_gap_eV": 2.94, "stable_charges": [1, -1], "transition_levels": [{"charges": "+1/-1", "above_valence_band_eV": 2.01, "below_conduction_band_eV": 0.94}]}, "ground_state": {"method": "r²SCAN+rVV10", "program": "our DFT code", "energy_above_hull_meV_per_atom": 24, "magnetic_order": "none"}, "notes_on_the_results": {"notes": ["VASP then ran HSE06 on three of the defect's structures and on the perfect cell, with the atoms held. Those are the states that were stable in r²SCAN or might become so, and the hybrid hasn't tested any other charge. The valence-band top is the perfect cell's highest level, moved by r²SCAN's step from its k-point to the true top, and the gap of 2.9 eV is HSE06's by our DFT code.", "As the Fermi level rises through the gap, the defect's charge goes from +1 to −1. (+1/−1) lies 2.01 eV above the valence-band top and 0.94 eV below the conduction-band bottom. It takes more than one electron at once (negative U), and there the charge 0 lies 0.25 eV higher.", "Counting from the valence-band top, the study from r²SCAN+rVV10's energies, in the same gap, has (+1/−1) at 1.85 eV.", "At a charge of +1, it has 2 Cu at 2.19 Å, where S had 2 Cu at 2.14 Å. At a charge of −1, it has 5 K at 2.94 to 3.22 Å and 2 Cu at 3.49 Å, where S had 2 Cu at 2.14 Å and 4 K at 3.12 to 3.16 Å (of which 2 Cu are now 4.15 to 4.19 Å away), and lies 2.0 Å off the site.", "At a charge of −1 it has moved so far that it is really an interstitial beside a vacancy. Only the nearest neighbours are listed, so longer bonds may be left out.", "HSE06 often makes so wide a gap too narrow, by a few tenths of an eV or, in the widest, by over 2 eV, so levels may lie further from one edge or both than is given, and one just inside the true gap may be missed.", "The remaining notes are on the crystal's structure and ground state.", "Another structure of this formula, one from Alexandria in space group Cmcm, lies 12 meV per atom below the crystal."], "on_the_method": {"known_error": "Twenty donors' levels were 0.13 eV from measured ones on average, but the eight deeper than 0.1 eV were 0.3 off and the worst 1.2."}}, "run_times": {"this_property": ["Our DFT code, r²SCAN single point, 2 runs (12 atoms): 11 s (36 k-points) and 14 s (108 k-points) on 4 vCPUs (AMD EPYC).", "Our DFT code, r²SCAN single point with band energies (12 atoms, 36 k-points, bands at 67 k-points): 7 s on 16 vCPUs (AMD EPYC).", "Our DFT code, r²SCAN single point with band energies (12 atoms, 36 k-points, bands at 15 k-points): 12 s on 4 vCPUs (AMD EPYC).", "Our DFT code, HSE06 single point with band energies (12 atoms, 32 k-points, bands at 1 k-point): 89 s on 16 vCPUs (AMD EPYC).", "Our DFT code, r²SCAN single point with band energies (12 atoms, 64 k-points, bands at 4 k-points): 13 s on 4 vCPUs (AMD EPYC).", "Our DFT code, r²SCAN DFPT Γ-point phonons, permittivity and Born charges with their ground state (12 atoms, 48 k-points, further k-points of its own for the field's response): 76 s on 16 vCPUs (AMD EPYC).", "pydefect, finite-size charge corrections, 12 runs: 2 to 3 s each on 4 vCPUs, summing to 25 s.", "Its runs, timed or not, include those on the perfect crystal, and the semilocal search for the defect's structures."]}}